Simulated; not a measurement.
{"formula": "Y3Ga4Al2", "space_group": "C2/m", "property": "electric field gradients and quadrupole couplings", "method": {"name": "r²SCAN", "program": "dft", "known_error": "In our tests on 74 crystals, 83 quadrupole couplings of various elements lay typically 10% from the measured ones, and within 25% four times in five, though small ones can be far off."}, "notes": ["The gradients are for atoms at rest. Vzz is the tensor's principal value of largest size. A coupling is the size of eQVzz/h, for the isotope's tabulated quadrupole moment Q (Stone, IAEA, INDC(NDS)-0833, 2021). A site's number counts its element's sites in the structure's order."], "caution": "Some of these results are doubtful; see the notes after them.", "values": {"sites": {"Y1": {"Vzz_1e21_V_per_m2": -1.33, "asymmetry": 0.73}, "Y2": {"Vzz_1e21_V_per_m2": 0.7, "asymmetry": 0.89}, "Ga1": {"Vzz_1e21_V_per_m2": -1.99, "asymmetry": 0.45, "isotope": "69Ga", "quadrupole_coupling_size_MHz": 8.22, "highest_NQR_line_MHz": 4.25}, "Ga2": {"Vzz_1e21_V_per_m2": -1.16, "asymmetry": 0.7, "isotope": "69Ga", "quadrupole_coupling_size_MHz": 4.8, "highest_NQR_line_MHz": 2.59}, "Al": {"Vzz_1e21_V_per_m2": 0.78, "asymmetry": 0.31, "Vzz_axis": "at 87° to its shortest bond (to Ga)", "isotope": "27Al", "quadrupole_coupling_size_MHz": 2.75, "highest_NQR_line_MHz": 0.81}}}, "structure": {"cell": {"a": 11.033, "b": 4.217, "c": 8.402, "beta": 102.25}, "sites": [["Y", "2a", 0, 0, 0], ["Y", "4i", 0.3354, 0, 0.3316], ["Ga", "4i", 0.0585, 0, 0.3923], ["Ga", "4i", 0.2825, 0, 0.9494], ["Al", "4i", 0.3885, 0, 0.722]], "relaxed_in": "r²SCAN", "starting_structure": "a calculated one from the Alexandria database"}, "ground_state": {"method": "r²SCAN", "program": "dft", "energy_above_hull_meV_per_atom": 18, "magnetic_order": "none"}, "notes_on_the_results": {"notes": ["By Löwdin's projections, Al's p orbital along the axis of Vzz holds 0.84 electrons, and the two across it 0.75 each on average. These counts move charge from anions to cations, so they compare only between sites with like neighbours, and to about 0.03 electron. So small an imbalance says little about the gradient.", "At Y1, Y2, Ga1 and Ga2, a coarser mesh of k-points may change the gradient by up to a quarter, or by 0.04 × 10²¹ V/m² where it is small.", "Where the asymmetry is near 1, Vzz's sign and axis say little."]}, "run_times": {"this_property": ["r²SCAN single point with electric field gradients, 2 runs (9 atoms): 22 s (1,080 k-points) and 41 s (2,430 k-points) on 16 vCPUs.", "r²SCAN single point (9 atoms, 480 k-points): 18 s on 16 vCPUs (AMD EPYC).", "Together these used 22 vCPU-minutes."]}}